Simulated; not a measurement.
{"formula": "Mg(ClO4)2·2H2O", "space_group": "C2/m", "property": "Bader charges", "method": {"name": "r²SCAN+rVV10, with Bader's analysis of the density", "program": "our DFT code", "known_error": "In our tests on over 100 crystals, our DFT code's and VASP's mean charges of an element differed by 0.01 e in the median, and by about 0.3 e at most, in perchlorates, where our DFT code's match a calculation with all the electrons."}, "notes": ["Sites are numbered by element in the order of the structure's list, and are given only where an element's atoms differ by 0.05 e or more.", "A Bader charge is not an oxidation state: in a salt it's usually smaller, and in an alloy it also counts how the atoms share the space.", "Our own script averages the atoms' charges, and gives any maximum of the density on a bond between two like atoms of a non-metal or metalloid to those atoms.", "The remaining notes are on the crystal's structure and ground state.", "The gap in r²SCAN+rVV10 is typically 20 to 30% too narrow, by our tests."], "values": {"mean_charges_e": {"Mg": 1.79, "H": 0.64, "Cl": 3.41, "O": -1.12}, "charges_of_unlike_sites_e": {"O1": -1.26, "O2": -1.06, "O3": -1.05, "O4": -1.11}, "mean_basin_volumes_Å3": {"Mg": 4.6, "H": 2.2, "Cl": 5.2, "O": 15.7}}, "structure": {"cell": {"a": 13.952, "b": 5.232, "c": 5.235, "beta": 108.27}, "sites": [["Mg", "2a", 0, 0, 0], ["H", "8j", 0.1539, 0.1484, 0.8249], ["Cl", "4i", 0.3754, 0, 0.6743], ["O", "4i", 0.1207, 0, 0.8675], ["O", "4i", 0.3244, 0, 0.8736], ["O", "4i", 0.3062, 0, 0.4061], ["O", "8j", 0.0598, 0.2756, 0.2922]], "relaxed_in": "r²SCAN+rVV10", "starting_structure": "a calculated one from the Materials Project"}, "ground_state": {"method": "r²SCAN+rVV10", "program": "our DFT code", "energy_above_hull_meV_per_atom": 47, "magnetic_order": "none"}, "run_times": {"this_property": ["Our DFT code, r²SCAN+rVV10 single point with Bader charges (17 atoms, 200 k-points): 9 s on 16 vCPUs (AMD EPYC)."]}}